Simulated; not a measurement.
{"formula": "SrLaAgSe3", "space_group": "Cmcm", "property": "relaxed structure and formation energy", "method": {"name": "r²SCAN+rVV10", "program": "dft", "known_error": "On compounds with a large volume per atom in our tests, it missed measured formation enthalpies by 0.06 eV per atom and volumes by 1.7% on average. Its competing phases and elements may have used any of our builds. Put on one zero, their energies agreed within 0.13 meV per atom in nine of ten, but about one magnetic run in fifty ended in another state."}, "notes": ["A learned potential took the relaxation's first steps, and DFT finished it. No distortion of lower symmetry was looked for, except any that an order of spins or orbitals brings, so the crystal may be unstable against one.", "The hull is built from a list of measured and predicted phases of these elements, in the same method. Most of those were relaxed by a learned potential and then loosely by DFT, which in a few left the potential's cell as it was.", "In our tests the cohesive energies of 22 transition metals missed by 0.4 eV per atom on average, and a compound carries its elements' errors in proportion.", "A label such as Se1 counts that element's sites, in the structure's order.", "Our list of phases has no other structure of this formula, so none was compared.", "r²SCAN+rVV10 puts Cu's and Ag's filled d levels too high, so such a compound's gap is typically 0.6 to 1.1 eV too narrow, and can close."], "caution": "Some of these results are doubtful; see the notes after them.", "values": {"formation_energy_eV_per_atom": -1.799, "energy_above_hull_meV_per_atom": 19, "cohesive_energy_eV_per_atom": 4.71, "band_gap_eV": 1.92, "gap_is_direct": false, "least_direct_gap_eV": 2.16, "density_g_per_cm3": 5.81, "volume_Å3_per_atom": 27.21, "magnetic_order": "none", "dimensions_of_bonding": 3, "is_polar": false, "nearest_neighbours_Å": {"Ag–Se": 2.62, "La–Se": 3.02, "Sr–Se": 3.1}, "neighbours": {"Ag": "4 Se (2 at 2.62 and 2 at 2.67 Å) and 4 La at 3.51 Å [AgSe₄ tetrahedron, angles 101 to 112°]", "Sr": "8 Se (2 at 3.10, 4 at 3.26 and 2 at 3.82 Å) and 2 Ag at 3.72 Å", "La": "6 Se (4 at 3.02 and 2 at 3.04 Å) and 4 Ag at 3.51 Å [LaSe₆ octahedron]", "Se1": "2 Ag at 2.67 Å (106° apart), 2 La at 3.04 Å and 2 Sr at 3.10 Å", "Se2": "1 Ag at 2.62 Å, 2 La at 3.02 Å and 3 Sr (2 at 3.26 and 1 at 3.82 Å)"}, "lowest_mixture_of_other_formulas": [{"formula": "SrLa2Se4", "space_group": "I-42d", "share_of_atoms": 0.583, "formation_energy_eV_per_atom": -2.382, "structure_is_from": "the Materials Project"}, {"formula": "Ag2Se", "space_group": "P2_12_12_1", "share_of_atoms": 0.25, "formation_energy_eV_per_atom": -0.125, "structure_is_from": "the Materials Project"}, {"formula": "SrSe", "space_group": "Fm-3m", "share_of_atoms": 0.167, "formation_energy_eV_per_atom": -2.388, "structure_is_from": "the Materials Project"}], "energy_above_that_mixture_meV_per_atom": 19}, "structure": {"cell": {"a": 4.274, "b": 13.797, "c": 11.077}, "sites": [["Ag", "4c", 0, 0.4755, 0.25], ["Sr", "4c", 0, 0.7544, 0.25], ["La", "4a", 0, 0, 0], ["Se", "4c", 0, 0.0913, 0.25], ["Se", "8f", 0, 0.355, 0.067]], "relaxed_in": "r²SCAN+rVV10", "before_relaxation": {"source": "a calculated one from the Alexandria database", "space_group": "Cmcm", "cell": {"a": 4.307, "b": 13.96, "c": 11.203}, "sites": [["Ag", "4c", 0, 0.4767, 0.25], ["Sr", "4c", 0, 0.7558, 0.25], ["La", "4a", 0, 0, 0], ["Se", "4c", 0, 0.0921, 0.25], ["Se", "8f", 0, 0.3567, 0.0673]]}}, "notes_on_the_results": {"notes": ["In a separate calculation of its elastic constants at 0 K, a strain lowered the structure's energy, so it came out mechanically unstable. These values are for it undistorted.", "Through its 4 Se, Ag shares edges with 3 Sr and 4 La, and corners with 2 Ag (Ag–Se–Ag 106°) and 4 Sr. Through its 8 Se, Sr shares faces with 2 Sr, edges with 3 Ag, 4 Sr and 6 La, and corners with 4 Ag and 4 La. Through its 6 Se, La shares edges with 4 Ag, 6 Sr and 2 La, and corners with 4 Sr and 2 La (La–Se–La 131°).", "The formation energy is relative to fcc Ag, fcc Sr (ferromagnetic in r²SCAN+rVV10, unlike the real metal; the moments lower that metal by about 8 meV per Sr atom), double hcp La and trigonal Se.", "No moments survive from a start with parallel spins.", "The band gap is indirect, from Γ to the zone-boundary point k = (0, 1, 0). The least direct gap lies at a point near k = (0, 0.66, 0). Here k is in the reciprocal axes of the conventional cell."]}, "run_times": {"relaxation_and_ground_state": ["The learned potential PET-MAD, first guess at the structure, which DFT may not use (12 atoms): 22 s on 4 vCPUs (AMD EPYC).", "r²SCAN+rVV10 single point, 2 runs (12 atoms): 20 s (40 k-points, spin-polarised) and 21 s (144 k-points) on 4 vCPUs (AMD EPYC).", "r²SCAN+rVV10 relaxation (12 atoms, 40 k-points, 5 steps): 13 s on 16 vCPUs (AMD EPYC).", "r²SCAN+rVV10 single point with band energies (12 atoms, 40 k-points, bands at 52 k-points): 10 s on 16 vCPUs (AMD EPYC).", "r²SCAN+rVV10 single point with band energies (12 atoms, 40 k-points, bands at 16 k-points): 19 s on 4 vCPUs (AMD EPYC).", "Together these used 12 vCPU-minutes."]}}